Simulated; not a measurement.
{"formula": "Sr2CdGe2OS6", "space_group": "P-42_1m", "property": "the band gap in LAK, TASK, mTASK or HLE17, semilocal stand-ins for a hybrid", "method": {"name": "a meta-GGA made for gaps, starting from the crystal as relaxed in r²SCAN", "program": "VASP 6.6.1", "settings": {"functional": "LAK"}, "run_in": "LAK", "in_general": "Each meta-GGA is self-consistent on the ground state's structure and magnetic order, without spin–orbit coupling. Against measured gaps, our mean signed errors for s–p semiconductors and for insulators over 4.5 eV were: TASK +0.1 and −0.5 eV, mTASK +0.4 and +0.5, LAK −0.2 and −2.4, HLE17 −0.3 and −1.7, and r²SCAN −0.6 and −2.5. All were low for oxides with empty d shells, and TASK averaged −0.7 in oxides and fluorides. VASP gives the levels, and our own scripts find the band edges. Any check in GPAW calls Libxc through a wrapper of our own for LAK and HLE17, and makes some of its PAW files afresh."}, "structure": {"cell": {"a": 9.665, "c": 6.24}, "sites": [["Sr", "4e", 0.1558, 0.6558, 0.4875], ["Cd", "2a", 0, 0, 0], ["Ge", "4e", 0.3762, 0.8762, 0.0951], ["O", "2c", 0, 0.5, 0.788], ["S", "4e", 0.3664, 0.8664, 0.7507], ["S", "8f", 0.0623, 0.1848, 0.7345]], "relaxed_in": "r²SCAN", "starting_structure": "a measured one from the Crystallography Open Database"}, "values": {"band_gap_in_LAK_in_eV": 3.25, "excess_of_the_least_direct_gap_over_the_band_gap_in_LAK_in_eV": 0.07}, "notes_on_the_results": {"notes": ["Band gap in LAK, by VASP, on the structure that r²SCAN gave: 3.25 eV, indirect, from Z to Γ. The least direct gap is 3.32 eV, at Γ.", "Band gap in r²SCAN itself, by our DFT code in the ground state: 2.90 eV, indirect, from Z to Γ."]}, "run_times": {"this_calculation": ["VASP, LAK ground state and band-edge search (24 atoms, 16 k-points): 12 min on 16 vCPUs (AMD EPYC)."]}}